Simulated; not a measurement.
{"formula": "TiPtP", "space_group": "P-62m", "property": "relaxed structure and formation energy", "method": {"name": "r²SCAN", "program": "our DFT code", "known_error": "On compounds other than oxides and halides in our tests, it missed measured formation enthalpies by 0.06 eV per atom and volumes by 1.6% on average. Its competing phases and elements may have used any of our builds. Put on one zero, their energies agreed within 0.13 meV per atom in nine of ten, but about one magnetic run in fifty ended in another state."}, "notes": ["A learned potential took the relaxation's first steps, and DFT finished it. No distortion of lower symmetry was looked for, except any that an order of spins or orbitals brings, so the crystal may be unstable against one.", "The values with spin–orbit coupling rest on a further run, with no atom moved and the spins started along c. All the others leave it out. In our tests on six compounds, our DFT code and VASP differed by 0.01 eV per atom on average in the coupling's effect on the formation energy.", "The hull is built from a list of measured and predicted phases of these elements, in the same method. Most of those were relaxed by a learned potential and then loosely by DFT, which in a few left the potential's cell as it was.", "In our tests the cohesive energies of 22 transition metals missed by 0.4 eV per atom on average, and a compound carries its elements' errors in proportion.", "The states at the Fermi level are averaged over about 0.1 eV.", "A label such as P1 counts that element's sites, in the structure's order.", "The formation energy is relative to ω-Ti (lower in r²SCAN than its usual form), fcc Pt and black P (measured enthalpies usually start from red P or else from white P, which lies higher)."], "caution": "Some of these results are doubtful; see the notes after them.", "structure": {"cell": {"a": 6.312, "c": 3.795}, "sites": [["Ti", "3f", 0.3967, 0, 0], ["Pt", "3g", 0.7275, 0, 0.5], ["P", "1a", 0, 0, 0], ["P", "2d", "1/3", "2/3", 0.5]], "relaxed_in": "r²SCAN", "before_relaxation": {"source": "a calculated one from the Alexandria database", "space_group": "P-62m", "cell": {"a": 6.348, "c": 3.803}, "sites": [["Ti", "3f", 0.3978, 0, 0], ["Pt", "3g", 0.7283, 0, 0.5], ["P", "1a", 0, 0, 0], ["P", "2d", "1/3", "2/3", 0.5]]}}, "values": {"formation_energy_eV_per_atom": -1.007, "energy_above_hull_meV_per_atom": 82, "cohesive_energy_eV_per_atom": 5.59, "band_gap_eV": 0.0, "states_at_fermi_level_per_eV_per_atom": 0.66, "unenhanced_sommerfeld_coefficient_mJ_per_K2_per_mol_of_atoms": 1.55, "density_g_per_cm3": 10.42, "volume_Å3_per_atom": 14.55, "magnetic_order": "ferromagnetic", "kind_of_order_is_decided_in_this_method": false, "net_moment_μB_per_formula_unit": 0.19, "formation_energy_with_spin_orbit_eV_per_atom": -0.994, "band_gap_with_spin_orbit_eV": 0.0, "states_at_fermi_level_with_spin_orbit_per_eV_per_atom": 0.67, "dimensions_of_bonding": 3, "is_polar": false, "nearest_neighbours_Å": {"Pt–P": 2.32, "Ti–P": 2.5}, "neighbours": {"Ti": "5 P (1 at 2.50 and 4 at 2.71 Å), 6 Pt (2 at 2.82 and 4 at 2.92 Å) and 4 Ti at 3.35 Å", "Pt": "4 P (2 at 2.32 and 2 at 2.56 Å), 6 Ti (2 at 2.82 and 4 at 2.92 Å) and 2 Pt at 2.98 Å", "P1": "3 Ti at 2.50 Å and 6 Pt at 2.56 Å [PTi₃Pt₆ tricapped trigonal prism]", "P2": "3 Pt at 2.32 Å and 6 Ti at 2.71 Å [PPt₃Ti₆ tricapped trigonal prism]"}, "lowest_mixture_of_other_formulas": [{"formula": "TiP", "space_group": "P6_3/mmc", "share_of_atoms": 0.476, "formation_energy_eV_per_atom": -1.314, "structure_is_from": "the Materials Project"}, {"formula": "TiPt3", "space_group": "P6_3/mmc", "share_of_atoms": 0.381, "formation_energy_eV_per_atom": -0.919, "structure_is_from": "the Materials Project"}, {"formula": "PtP2", "space_group": "Pa-3", "share_of_atoms": 0.143, "formation_energy_eV_per_atom": -0.794, "structure_is_from": "the Materials Project"}], "energy_above_that_mixture_meV_per_atom": 82}, "notes_on_the_results": {"notes": ["Through its 5 P, Ti shares edges with 6 Ti and 6 Pt, and corners with 10 Ti (Ti–P–Ti 120 to 138°) and 6 Pt. Through its 4 P, Pt shares edges with 6 Ti and 2 Pt, and corners with 6 Ti and 10 Pt (Pt–P–Pt 96 to 141°).", "Another structure of this formula, one built by analogy with a form of TiNiP, in space group Pnma, lies 14 meV per atom above the crystal.", "The magnetic order is undecided, since the lowest states are too close to rank with confidence. DFT often gives a metal weak moments that the real one lacks, so this one's may not be real."]}, "run_times": {"relaxation_and_ground_state": ["The learned potential PET-MAD, first guess at the structure, which DFT may not use (9 atoms): 13 s on 4 vCPUs (AMD EPYC).", "Our DFT code, r²SCAN single point, 10 runs: from 9 s (9 atoms, 324 k-points, light settings) to 65 s (18 atoms, 180 k-points, spin-polarised, light settings) on 4 vCPUs (AMD EPYC), summing to 4.0 min.", "Our DFT code, r²SCAN single point, 3 runs (18 atoms, spin-polarised, light settings): from 31 s (180 k-points) to 46 s (162 k-points) on 16 vCPUs (AMD EPYC), summing to 1.9 min.", "Our DFT code, r²SCAN relaxation, 2 runs (9 atoms, 360 k-points, spin-polarised, 6 steps): 17 to 23 s each on 16 vCPUs (AMD EPYC).", "Our DFT code, r²SCAN relaxation (9 atoms, 360 k-points, 4 steps): 20 s on 4 vCPUs (AMD EPYC).", "Our DFT code, r²SCAN single point with band energies (9 atoms, 832 k-points, bands at 168 k-points, spin-polarised): 21 s on 16 vCPUs (AMD EPYC).", "Our DFT code, r²SCAN single point with density of states (9 atoms, 200 k-points, 1,600-point k-mesh for the density of states, spin-polarised): 15 s on 16 vCPUs (AMD EPYC).", "Our DFT code, r²SCAN+SOC single point with density of states (9 atoms, 200 k-points, 1,600-point k-mesh for the density of states): 23 s on 16 vCPUs (AMD EPYC).", "Together these used 75 vCPU-minutes."]}}